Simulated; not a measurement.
{"formula": "Rb4Ac3NpTe8", "space_group": "R-3m", "property": "relaxed structure and formation energy", "method": {"name": "r²SCAN+rVV10", "program": "dft", "known_error": "On compounds of Pa to Cm in our tests, with or without rVV10, it missed over 50 measured formation enthalpies by 0.07 to 0.08 eV per atom and 147 volumes by 2.2% on average."}, "notes": ["A learned potential took the relaxation's first steps, and DFT finished it. No distortion of lower symmetry was looked for, except any that an order of spins or orbitals brings, so the crystal may be unstable against one.", "The values with spin–orbit coupling rest on a further run, with no atom moved and the spins started along c. All the others leave it out. With Pa to Cm we haven't tested the coupling's effect on the formation energy against measurement, and it can differ much between functionals and between programs.", "The hull is built from a list of measured and predicted phases of these elements, in the same method. Most of those were relaxed by a learned potential and then loosely by DFT, which in a few left the potential's cell as it was.", "In our tests the cohesive energies of Th to Cm missed by up to 1 eV per atom.", "A label such as Rb1 counts that element's sites, in the structure's order.", "The formation energy is relative to bcc Rb, fcc Ac, α-Np and trigonal Te.", "Our list of phases has no other structure of this formula, so none was compared.", "A partly filled 5f shell has several states in r²SCAN, and a calculation can end in one that is up to 0.1 eV per atom above the lowest, with another gap and another ranking of the magnetic orders.", "The moments on neptunium are the spins alone, without the orbital moment, which opposes the spin and is usually as large or larger. The real moments on neptunium, and their order, may be quite different, or they may vanish.", "Actinium and neptunium have no stable isotopes, so this crystal is radioactive.", "With moments on an open 5f shell, the gap in r²SCAN+rVV10 was typically one to two thirds of HSE06's in our tests, both without spin–orbit coupling, which may narrow them.", "With spin–orbit coupling a gap in r²SCAN+rVV10 is usually too narrow, so it needn't be nearer the real one than the gap without.", "r²SCAN+rVV10 can choose the wrong magnetic order, or give one to a crystal that really has none."], "caution": "Some of these results are doubtful; see the notes after them.", "structure": {"cell": {"a": 9.59, "c": 25.28}, "sites": [["Rb", "3a", 0, 0, 0], ["Rb", "9e", 0.5, 0, 0], ["Ac", "9d", 0.5, 0, 0.5], ["Np", "3b", 0, 0, 0.5], ["Te", "6c", 0, 0, 0.2397], ["Te", "18h", 0.1614, 0.8386, 0.5707]], "relaxed_in": "r²SCAN+rVV10", "before_relaxation": {"source": "a calculated one from the Alexandria database", "space_group": "R-3m", "cell": {"a": 9.659, "c": 25.672}, "sites": [["Rb", "3a", 0, 0, 0], ["Rb", "9e", 0.5, 0, 0], ["Ac", "9d", 0.5, 0, 0.5], ["Np", "3b", 0, 0, 0.5], ["Te", "6c", 0, 0, 0.2384], ["Te", "18h", 0.1608, 0.8392, 0.569]]}}, "values": {"formation_energy_eV_per_atom": -1.673, "energy_above_hull_meV_per_atom": 7, "cohesive_energy_eV_per_atom": 4.16, "band_gap_eV": 1.41, "density_g_per_cm3": 5.64, "volume_Å3_per_atom": 41.95, "magnetic_order": "ferromagnetic", "kind_of_order_is_decided_in_this_method": false, "net_moment_μB_per_formula_unit": 4.0, "formation_energy_with_spin_orbit_eV_per_atom": -1.653, "band_gap_with_spin_orbit_eV": 1.24, "dimensions_of_bonding": 3, "is_polar": false, "nearest_neighbours_Å": {"Np–Te": 3.22, "Ac–Te": 3.33, "Rb–Te": 3.64}, "neighbours": {"Rb1": "6 Te at 3.75 Å [RbTe₆ octahedron, angles 83 to 97°]", "Rb2": "6 Te (2 at 3.64 and 4 at 3.65 Å) [RbTe₆ octahedron, angles 79 to 101°]", "Ac": "6 Te at 3.33 Å [AcTe₆ octahedron, angles 84 to 96°]", "Np": "6 Te at 3.22 Å [NpTe₆ octahedron]", "Te1": "3 Ac at 3.33 Å and 3 Rb at 3.64 Å", "Te2": "1 Np at 3.22 Å, 2 Ac at 3.33 Å and 3 Rb (2 at 3.65 and 1 at 3.75 Å)"}, "lowest_mixture_of_other_formulas": [{"formula": "RbAcTe2", "space_group": "R-3m", "share_of_atoms": 0.75, "formation_energy_eV_per_atom": -1.763, "structure_is_by_analogy": true}, {"formula": "RbNpTe2", "space_group": "R-3m", "share_of_atoms": 0.25, "formation_energy_eV_per_atom": -1.432, "structure_is_from": "Alexandria"}], "energy_above_that_mixture_meV_per_atom": 7}, "notes_on_the_results": {"notes": ["Through its 6 Te, Ac shares edges with 4 Ac and 2 Np. Through its 6 Te, Np shares edges with 6 Ac. That count leaves out Rb.", "The magnetic order is undecided, since the states that were compared may fill their orbitals differently.", "Whether the band gap is direct is left open, since the calculated cell is nearly 4 copies of a smaller one, whose bands it folds together."]}, "run_times": {"relaxation_and_ground_state": ["The learned potential PET-OMat, first guess at the structure, which DFT may not use (16 atoms): 11 s on 4 vCPUs (AMD EPYC).", "r²SCAN+rVV10 single point, 2 runs (16 atoms, 16 k-points, spin-polarised): 2.8 min (light settings) and 3.9 min on 4 vCPUs (Intel Xeon).", "r²SCAN+rVV10 single point, 4 runs (spin-polarised, light settings): from 40 s (16 atoms, 32 k-points) to 89 s (32 atoms, 16 k-points) on 16 vCPUs (Intel Xeon), summing to 4.8 min.", "r²SCAN+rVV10 single point (32 atoms, 36 k-points, spin-polarised): 17 min on 32 vCPUs (Intel Xeon).", "r²SCAN+rVV10 relaxation, 3 runs (spin-polarised): from 2.5 min (16 atoms, 4×4×4 k-mesh, 2 steps) to 35 min (32 atoms, 32 k-points, 4 steps) on 16 vCPUs (Intel Xeon), summing to 41 min.", "r²SCAN+rVV10 relaxation (32 atoms, 36 k-points, spin-polarised, 4 steps): 28 min on 32 vCPUs (AMD EPYC).", "r²SCAN+rVV10 single point with band energies, 3 runs (16 atoms, spin-polarised): from 77 s (2×2×2 k-mesh, bands at 10 k-points) to 1.9 min (4×4×4 k-mesh, bands at 3 k-points) on 16 vCPUs (Intel Xeon), summing to 4.8 min.", "r²SCAN+rVV10+SOC single point with band energies, 2 runs (16 atoms, 2×2×2 k-mesh): 5.7 min (bands at 10 k-points) and 17 min (with a search for the band edges over many further k-points) on 16 vCPUs (Intel Xeon).", "Together these used 44 vCPU-hours."]}}